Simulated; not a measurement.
{"formula": "Hf2NiSi2", "space_group": "C2/m", "property": "orbital make-up of the electronic states", "method": {"name": "r²SCAN, with Löwdin's projections of the states", "program": "our DFT code", "known_error": "In our tests on 61 crystals, our DFT code and VASP agreed within 0.05 eV on a centre and 1 point on a share nine times in ten, but another choice of orbitals often changes a share by 10 to 60% of itself, and typically moves a centre by 0.1 eV, or by 0.3 for an early metal's d and 0.7 for a metal's p."}, "notes": ["Our DFT code projects the states on free atoms' orbitals, made orthogonal by Löwdin's method, and our own script averages over energy, so counts and shares are approximate.", "A shell's centre is the mean energy of the middle 80% of its filled states, over all its element's atoms, and its marks are the means around their 10% and 90% points. Its count includes its share of the bonds, so a formally empty shell has one too.", "Energies are from the Fermi level, and states are counted down to −12 eV, or −17 for Hf 5d and Si 3p. A shell may have gaps between its marks, so its centre is a mean and needn't be a level. Weight in a distant band can pull a mark far out, and the centre too.", "Densities of states are of both spins, and are converged to about 5%, except beside narrow peaks and in dips. Those at the Fermi level are averaged over about 0.1 eV, so beside a steep edge they take in its tail.", "The rest of the states lies in shells that aren't named, such as most elements' outer s, or in no orbital, as between the atoms. Most metals' empty p shells aren't projected on, so their neighbours' counts and shares take in part of that weight.", "These states are calculated without spin–orbit coupling, which would split Hf 5d."], "values": {"filled_shells": {"Hf 5d": {"electrons_per_atom": 3.2, "centre_eV": -2.68, "lower_mark_eV": -7.2, "upper_mark_eV": -0.5}, "Ni 3d": {"electrons_per_atom": 8.9, "centre_eV": -2.66, "lower_mark_eV": -4.2, "upper_mark_eV": -1.2}, "Si 3p": {"electrons_per_atom": 3.0, "centre_eV": -3.9, "lower_mark_eV": -7.1, "upper_mark_eV": -1.4}}, "states_at_the_fermi_level_per_eV_per_atom": 0.56, "mean_states_per_eV_per_atom_in_ranges_from_the_fermi_level": {"−1.5 to 0 eV": 0.59, "−0.3 to 0 eV": 0.41, "0 to 0.3 eV": 0.55, "0 to 1.5 eV": 0.38}, "shares_at_the_fermi_level_percent": {"Hf 5d": 64, "Ni 3d": 18, "Si 3p": 11, "the rest": 8}, "states_at_the_fermi_level_per_eV_per_atom_of_its_element": {"Hf 5d": 0.88, "Ni 3d": 0.49, "Si 3p": 0.15}}, "structure": {"cell": {"a": 9.665, "b": 3.855, "c": 9.386, "beta": 117.85}, "sites": [["Hf", "4i", 0.0028, 0, 0.1761], ["Hf", "4i", 0.1894, 0, 0.6026], ["Ni", "4i", 0.2811, 0, 0.1478], ["Si", "4i", 0.3542, 0, 0.9358], ["Si", "4i", 0.4809, 0, 0.6184]], "relaxed_in": "r²SCAN", "starting_structure": "a calculated one, made by putting other elements into a structure from the Materials Project or the Crystallography Open Database and relaxing it with the learned potential PET-OMat"}, "ground_state": {"method": "r²SCAN", "program": "our DFT code", "energy_above_hull_meV_per_atom": 0, "magnetic_order": "none"}, "notes_on_the_results": {"notes": ["Within 1.5 eV of the Fermi level the density of states, per eV and atom and averaged over about 0.1 eV, is highest (0.88) at −0.90 eV. Within 1.5 eV of the Fermi level it is lowest (0.17) at +1.00 eV."]}, "run_times": {"this_property": ["Our DFT code, r²SCAN single point with density of states (10 atoms, 10×10×10 k-mesh, 19×19×19 k-mesh for the density of states): 2.2 min on 16 vCPUs (AMD EPYC)."]}}